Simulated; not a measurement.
{"formula": "La2AlSi", "space_group": "Pmc2_1", "property": "relaxed structure and formation energy", "method": {"name": "r²SCAN", "program": "dft", "known_error": "On alloys and other crystals with few anions or none in our tests, it missed measured formation enthalpies by 0.05 eV per atom and volumes by 1.5% on average. Its competing phases and elements may have used any of our builds. Put on one zero, their energies agreed within 0.13 meV per atom in nine of ten, but about one magnetic run in fifty ended in another state."}, "notes": ["A learned potential took the relaxation's first steps, and DFT finished it. No distortion of lower symmetry was looked for, except any that an order of spins or orbitals brings, so the crystal may be unstable against one.", "The hull is built from a list of measured and predicted phases of these elements, in the same method. Most of those were relaxed by a learned potential and then loosely by DFT, which in a few left the potential's cell as it was.", "The states at the Fermi level are averaged over about 0.1 eV.", "A label such as La1 counts that element's sites, in the structure's order.", "The formation energy is relative to double hcp La, fcc Al and diamond Si.", "r²SCAN can give a metal moments that are too large, or that the real one lacks, and can choose the wrong order."], "caution": "Some of these results are doubtful; see the notes after them.", "structure": {"cell": {"a": 4.171, "b": 6.2, "c": 8.589}, "sites": [["La", "2a", 0, 0.1306, 0], ["La", "2b", 0.5, 0.3556, 0.3572], ["Al", "2a", 0, 0.3645, 0.6502], ["Si", "2b", 0.5, 0.1358, 0.7125]], "relaxed_in": "r²SCAN", "before_relaxation": {"source": "a guess, made by putting other elements into another crystal's structure, and relaxing or resizing it with learned potentials", "space_group": "Pmc2_1", "cell": {"a": 4.177, "b": 6.183, "c": 8.506}, "sites": [["La", "2a", 0, 0.1211, 0], ["La", "2b", 0.5, 0.3587, 0.3582], ["Al", "2a", 0, 0.3653, 0.6485], ["Si", "2b", 0.5, 0.1355, 0.7174]]}}, "values": {"formation_energy_eV_per_atom": -0.661, "energy_above_hull_meV_per_atom": 6, "cohesive_energy_eV_per_atom": 4.69, "band_gap_eV": 0.0, "states_at_fermi_level_per_eV_per_atom": 0.45, "unenhanced_sommerfeld_coefficient_mJ_per_K2_per_mol_of_atoms": 1.06, "density_g_per_cm3": 4.98, "volume_Å3_per_atom": 27.76, "magnetic_order": "antiferromagnetic", "kind_of_order_is_decided_in_this_method": false, "net_moment_μB_per_formula_unit": 0.0, "dimensions_of_bonding": 3, "is_polar": true, "nearest_neighbours_Å": {"Al–Si": 2.58, "La–Si": 3.23, "La–Al": 3.24}, "neighbours": {"La1": "4 Si at 3.23 Å, 3 Al (1 at 3.33, 1 at 3.34 and 1 at 3.39 Å) and 6 La (2 at 3.87, 2 at 3.96 and 2 at 4.00 Å)", "La2": "4 Al (2 at 3.24 and 2 at 3.27 Å), 3 Si (1 at 3.29, 1 at 3.34 and 1 at 3.39 Å) and 6 La (2 at 3.87, 2 at 3.96 and 2 at 4.00 Å)", "Al": "2 Si at 2.58 Å (108° apart) and 7 La at 3.24 to 3.39 Å", "Si": "2 Al at 2.58 Å (108° apart) and 7 La at 3.23 to 3.39 Å"}, "lowest_mixture_of_other_formulas": [{"formula": "La4Si3", "space_group": "I-43d", "share_of_atoms": 0.35, "formation_energy_eV_per_atom": -0.762, "structure_is_by_analogy": true}, {"formula": "La3Al2Si2", "space_group": "Immm", "share_of_atoms": 0.35, "formation_energy_eV_per_atom": -0.718, "structure_is_by_analogy": true}, {"formula": "LaAl", "space_group": "Cmcm", "share_of_atoms": 0.3, "formation_energy_eV_per_atom": -0.466, "structure_is_from": "the Materials Project"}], "energy_above_that_mixture_meV_per_atom": -3}, "notes_on_the_results": {"notes": ["The crystal lies 6 meV per atom above another structure of this formula, one built by analogy with a form of Pr₂AlSi, in space group Amm2. That structure has a formation energy of −0.667 eV per atom and 27.7 Å³ per atom, and is listed with 4 atoms in its primitive cell. On its own mesh of k-points, that structure's gap is zero in r²SCAN.", "The relaxed crystal is itself among the listed phases, one built by analogy with a form of Er₂AlSi.", "The magnetic order is undecided, since the lowest states are too close to rank with confidence."]}, "run_times": {"relaxation_and_ground_state": ["The learned potential PET-MAD, first guess at the structure, which DFT may not use (8 atoms): 13 s on 4 vCPUs (AMD EPYC).", "r²SCAN single point, 10 runs (8 atoms): from 6 s (144 k-points, light settings) to 37 s (144 k-points, spin-polarised, light settings) on 4 vCPUs (AMD EPYC), summing to 3.6 min.", "r²SCAN single point, 16 runs (spin-polarised): from 11 s to 43 s (both of those: 16 atoms, 72 k-points, light settings) on 16 vCPUs, summing to 6.6 min.", "r²SCAN relaxation (8 atoms, 200 k-points, spin-polarised, 5 steps): 28 s on 16 vCPUs (Intel Xeon).", "r²SCAN single point with band energies (16 atoms, 200 k-points, bands at 117 k-points, spin-polarised): 63 s on 16 vCPUs (AMD EPYC).", "Together these used 2.4 vCPU-hours."]}}